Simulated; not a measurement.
{"formula": "CaAl2O4", "space_group": "P2_1/m", "property": "lattice thermal conductivity", "of": {"temperature_K": 600}, "method": {"name": "the phonons' Boltzmann equation with three-phonon, four-phonon and isotope scattering, and wave-like tunnelling between branches, on forces from r²SCAN", "program": "The DFT code, phono3py 4.13 and FourPhonon 1.3, with our own scripts for the force constants", "known_error": "In our test of r²SCAN near 300 K on 44 crystals that are bonded in three dimensions, it lay typically 13% above single crystals' measured values and 50% above polycrystals', and one in ten was off by a factor of 2."}, "notes": ["The crystal is taken as perfectly ordered, and any mixing of its elements on one kind of site, as in a solid solution, would usually lower the conductivity, and greatly if their masses differ widely.", "The conductivity is a mean over directions, for the perfect lattice as it is at 0 K, whether or not that survives to this temperature.", "The force constants were fitted to the forces in 100 randomly displaced supercells, with Born charges found by perturbation theory with r²SCAN.", "The strongest bonds set the cubic forces' share, which says little of a loosely held atom.", "The carriers' medians are weighted by the heat that each mode carries, and that of the free path needn't be the product of the other two. These medians follow whichever modes still carry the heat, so more scattering can raise them.", "Branches are counted from the lowest at each wavevector.", "The phonons' mesh has 539 wavevectors, and a listed mode's share of the heat is that of all its equivalent wavevectors together. The modes nearest Γ also stand for the longer waves that the mesh misses, so their shares, and those of the lowest frequencies, depend on the mesh.", "Tunnelling between branches is in the conductivity, and is left out of the shares of the heat and of the medians. Tunnelling isn't calculated again for any figure in grains, with one isotope or without four-phonon scattering.", "The grains' walls are taken to scatter every phonon.", "Wavevectors q are in the reciprocal axes of the conventional cell.", "The remaining notes are on the crystal's structure and ground state.", "The gap in r²SCAN is typically 20 to 30% too narrow, by our tests."], "structure": {"cell": {"a": 5.559, "b": 3.761, "c": 7.052, "beta": 101.4}, "sites": [["Ca", "2e", 0.2313, 0.25, 0.4282], ["Al", "2e", 0.3464, 0.25, 0.8712], ["Al", "2e", 0.8442, 0.25, 0.8877], ["O", "2e", 0.0424, 0.25, 0.6969], ["O", "2e", 0.1433, 0.25, 0.0746], ["O", "2e", 0.5568, 0.25, 0.6934], ["O", "2e", 0.6421, 0.25, 0.0715]], "relaxed_in": "r²SCAN", "starting_structure": "a calculated one from the Materials Project"}, "values": {"conductivity_W_per_m_K": 8.1, "conductivity_by_axis_W_per_m_K": {"a": 11, "b": 7.8, "c": 5.8}, "principal_conductivities_W_per_m_K": [5.6, 7.8, 11], "isotopically_pure_conductivity_W_per_m_K": 8.1, "conductivity_in_100_nm_grains_W_per_m_K": 6.4, "lattice_thermal_diffusivity_mm2_per_s": 2.2, "isochoric_heat_capacity_MJ_per_m3_K": 3.61, "heat_carriers": {"median_free_path_nm": 14, "median_speed_km_per_s": 4.8, "median_lifetime_ps": 2.5, "percent_of_heat_capacity_that_carries_half_the_heat": 0.99}, "frequency_below_which_heat_is_carried_cm-1": {"50%": 123, "90%": 432}, "percent_of_heat_by_frequency_cm-1": {"0 to 100": 39, "100 to 200": 30, "200 to 300": 12, "300 to 400": 8, "400 to 500": 4, "500 to 600": 4, "over 600": 3}, "percent_of_heat_by_branch": {"1": 20, "2": 27, "3": 19, "4": 4, "5": 2, "6": 2, "7 to 42": 26}, "modes_that_carry_the_most_heat": [{"branch": 2, "at": "q = (0, 0, 1/7)", "equivalent_wavevectors": 2, "frequency_cm-1": 32, "speed_km_per_s": 4.5, "lifetime_ps": 80, "percent_of_heat": 3.6}, {"branch": 3, "at": "q = (0, 0, 1/7)", "equivalent_wavevectors": 2, "frequency_cm-1": 64, "speed_km_per_s": 9.2, "lifetime_ps": 14, "percent_of_heat": 2.7}, {"branch": 1, "at": "q = (0, 1/11, 0)", "equivalent_wavevectors": 2, "frequency_cm-1": 40, "speed_km_per_s": 5.1, "lifetime_ps": 36, "percent_of_heat": 2.6}, {"branch": 3, "at": "q = (1/7, 0, 0)", "equivalent_wavevectors": 2, "frequency_cm-1": 91, "speed_km_per_s": 10.0, "lifetime_ps": 7.0, "percent_of_heat": 2.1}, {"branch": 3, "at": "q = (0, 1/11, 1/7)", "equivalent_wavevectors": 4, "frequency_cm-1": 93, "speed_km_per_s": 8.4, "lifetime_ps": 6.5, "percent_of_heat": 2.1}, {"branch": 2, "at": "q = (1/7, 0, 0)", "equivalent_wavevectors": 2, "frequency_cm-1": 53, "speed_km_per_s": 5.9, "lifetime_ps": 19, "percent_of_heat": 2.0}, {"branch": 2, "at": "q = (0, 1/11, 0)", "equivalent_wavevectors": 2, "frequency_cm-1": 48, "speed_km_per_s": 5.8, "lifetime_ps": 18, "percent_of_heat": 1.7}, {"branch": 3, "at": "q = (1/7, 1/11, 0)", "equivalent_wavevectors": 4, "frequency_cm-1": 115, "speed_km_per_s": 9.0, "lifetime_ps": 4.3, "percent_of_heat": 1.7}], "heat_capacity_weighted_anharmonic_linewidth_percent_of_frequency": 2.5, "cubic_forces_at_classical_thermal_displacements_percent_of_harmonic": 15, "four_phonon_percent_of_heat_carrying_phonons_scattering": 7, "tunnelling_percent_of_conductivity": 11}, "ground_state": {"method": "r²SCAN", "program": "dft", "energy_above_hull_meV_per_atom": 0, "magnetic_order": "none"}, "notes_on_the_results": {"notes": ["The direction of the lowest principal value lies 1° from the normal to a and b.", "The conductivity would be 7% higher without four-phonon scattering, and unchanged in the relaxation-time approximation.", "Our own correction for the longest sound waves, which phono3py's mesh samples poorly, gives 12% of the conductivity.", "A separate calculation of its harmonic spectrum, by frozen waves, found no imaginary mode at its own wavevectors."]}, "run_times": {"this_property": ["Drawing of randomly displaced supercells: 2 s on 4 vCPUs (Intel Xeon).", "r²SCAN single point, 46 runs: from 6 s (42 atoms, 18 k-points) to 27 s (70 atoms, 12 k-points) on 16 vCPUs, summing to 8.7 min.", "r²SCAN single point, 58 runs: from 10 s (42 atoms, 2×2×2 k-mesh) to 47 s (56 atoms, 2×2×2 k-mesh) on 4 vCPUs, summing to 24 min.", "r²SCAN DFPT permittivity and Born charges with their ground state (14 atoms, 60 k-points): 47 s on 16 vCPUs (AMD EPYC).", "phono3py and FourPhonon, phonon Boltzmann transport with three-phonon scattering and randomly sampled four-phonon processes, after a fit of force constants to given forces (14 atoms, 539 three-phonon q-points): 5.0 min on 16 vCPUs (AMD EPYC).", "Together these used 5.5 vCPU-hours."]}}